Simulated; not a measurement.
{"formula": "NpCl3", "space_group": "P6_3/m", "property": "magnetic ground state among collinear orders", "method": {"name": "r²SCAN+U (U = 1 eV on Np)", "program": "dft", "known_error": "Our tests don't give its error for the magnetic order of a compound of Np or Pu, and it can choose the wrong order, or give one to a crystal that really has none."}, "notes": ["The moments are spins alone, and a site's is that within a sphere whose radius is about 0.4 of its atom's shortest bond.", "The values with spin–orbit coupling rest on a further run, with no atom moved and the spins started along c. All the others leave it out.", "The moments on neptunium are the spins alone, without the orbital moment, which opposes the spin and is usually as large or larger. The real moments on neptunium, and their order, may be quite different, or they may vanish.", "With spin–orbit coupling a gap in r²SCAN+U is usually too narrow, so it needn't be nearer the real one than the gap without."], "caution": "Some of these results are doubtful; see the notes after them.", "structure": {"cell": {"a": 7.478, "c": 4.302}, "sites": [["Np", "2c", "1/3", "2/3", 0.25], ["Cl", "6h", 0.3894, 0.0853, 0.25]], "relaxed_in": "r²SCAN+U (U = 1 eV on Np)", "starting_structure": "a measured one from the Crystallography Open Database"}, "values": {"magnetic_order": "ferromagnetic", "kind_of_order_is_decided_in_this_method": true, "net_moment_μB_per_formula_unit": 4.0, "magnetisation_T": 0.45, "site_moments_μB": {"Np": 3.78}, "with_spin_orbit": {"sizes_of_spin_moments_μB": {"Np": 3.66}, "net_spin_moment_μB_per_formula_unit": 3.88}, "without_it_on_the_same_k_points": {"sizes_of_spin_moments_μB": {"Np": 3.78}, "net_spin_moment_μB_per_formula_unit": 4.0}, "list_of_orders": [{"order": "parallel spins", "energy_meV_per_magnetic_atom": 0}, {"order": "spins opposed in none of the Np–Np pairs at 4.30 Å, 1/3 at 4.82 Å and 2/3 at 7.48 Å", "energy_meV_per_magnetic_atom": 1.0}, {"order": "spins opposed in all of the Np–Np pairs at 4.30 Å, half at 4.82 Å and 2/3 at 7.48 Å", "energy_meV_per_magnetic_atom": 1.1}, {"order": "spins opposed in all of the Np–Np pairs at 4.30 Å, half at 4.82 Å and none at 7.48 Å", "energy_meV_per_magnetic_atom": 1.2}]}, "measured": ["Measurements find no magnetic order, down to 2.7 K, from the magnetic susceptibility (Jones et al., The Journal of Chemical Physics, 1974)."], "ground_state": {"method": "r²SCAN+U", "program": "dft", "energy_above_hull_meV_per_atom": 0}, "notes_on_the_results": {"notes": ["By their coarse meshes of k-points, the list's energies can be several meV off.", "This is the lowest state found from six collinear starts. The list's distances and energies, per Np, are from rougher runs with fewer k-points, on the structure relaxed from parallel spins. With the full k-points, and relaxed only where that promised a gain, the best other state lies 1.1 meV per Np higher. The list leaves out further states, from +2.1 up.", "An order of the f orbitals shifts atoms by up to 0.01 Å, which is averaged out in the structure that is given.", "The electrons with a U may settle in several states, and this is the lowest that a search found in this cell. The orbitals with a U have less symmetry than the starting structure, and the atoms were free to follow."]}}